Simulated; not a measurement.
{"formula": "Ba2LaAl2Sb4", "space_group": "C2/m", "property": "Mössbauer parameters", "of": {"nucleus": "121Sb"}, "method": {"name": "r²SCAN+rVV10", "program": "dft", "known_error": "In our tests its isomer shifts missed 16 measured ones by 0.5 mm/s on average, and its quadrupole couplings missed 83 measured ones of various elements, three of them Sb's, by 10% in the median."}, "notes": ["The parameters are for atoms at rest. Velocities are for the γ ray of 37.13 keV. The coupling is eQVzz, for the ground level's tabulated quadrupole moment Q of −543 mb (Stone, IAEA, INDC(NDS)-0833, 2021). A site's number counts its element's sites in the structure's order.", "The isomer shift is against InSb, from the density at the nucleus by a straight line that is fitted to the measured shifts of 16 sites. In our tests that line put InSb itself at +0.47 mm/s, and not at zero. How well it ranks similar crystals hasn't been tested.", "Spin–orbit coupling is left out, which can move the gradients at and beside Sb. In our tests it moved some heavy elements' by next to nothing, and Bi's in Bi₂Se₃ by over half."], "structure": {"cell": {"a": 16.675, "b": 4.649, "c": 8.131, "beta": 109.74}, "sites": [["Ba", "4i", 0.1294, 0, 0.5608], ["La", "2a", 0, 0, 0], ["Al", "4i", 0.3257, 0, 0.0091], ["Sb", "4i", 0.2101, 0, 0.1887], ["Sb", "4i", 0.4791, 0, 0.2599]], "relaxed_in": "r²SCAN+rVV10", "starting_structure": "a calculated one from the Alexandria database"}, "values": {"sites": {"Sb1": {"isomer_shift_mm_per_s": 0.78, "quadrupole_coupling_mm_per_s": 6.27, "Vzz_1e21_V_per_m2": -14.3, "asymmetry": 0.73, "Vzz_axis": "at 69° to its shortest bond (to Al)"}, "Sb2": {"isomer_shift_mm_per_s": 0.72, "quadrupole_coupling_mm_per_s": -9.54, "Vzz_1e21_V_per_m2": 21.8, "asymmetry": 0.0, "Vzz_axis": "towards a neighbouring Al"}}, "mean_isomer_shift_mm_per_s": 0.75}, "ground_state": {"method": "r²SCAN+rVV10", "program": "dft", "energy_above_hull_meV_per_atom": 62, "magnetic_order": "none"}, "notes_on_the_results": {"notes": ["By Löwdin's projections, Sb1's valence shell holds 1.50 s and 3.72 p electrons, of which the p orbital along the axis of Vzz holds 1.33 electrons, and the two across it 1.20 each on average; Sb2's valence shell holds 1.52 s and 3.81 p electrons, of which the p orbital along the axis of Vzz holds 1.12 electrons, and the two across it 1.34 each on average. These counts move charge from anions to cations, so they compare only between sites with like neighbours, and to about 0.03 electron. In our tests such counts followed large changes of a gradient, but not always those of about 10%. In a few test crystals an s electron was worth about −19 mm/s of shift, and a p electron +1."]}, "run_times": {"this_property": ["r²SCAN+rVV10 single point with electric field gradients, 2 runs (9 atoms): 24 s (648 k-points) and 38 s (1,440 k-points) on 16 vCPUs (AMD EPYC).", "r²SCAN+rVV10 single point (9 atoms, 324 k-points): 24 s on 16 vCPUs (AMD EPYC).", "Together these used 23 vCPU-minutes."]}}